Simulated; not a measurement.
{"formula": "CdS", "space_group": "F-43m", "property": "a dopant's or impurity's charge states, levels and formation energy", "of": {"defect": "Mo on Cd's site"}, "series": ["Guests on Cd's site in CdS (F-43m)", "Mo on Cd's site in different crystals"], "results": {"r²SCAN": {"method": {"name": "r²SCAN supercell at one k-point, searched from several starting structures in PBEsol, corrected for its size, and set against HSE06's band edges, with the energies of the states that are stable or nearly so from a larger supercell of 128 atoms", "program": "VASP 6.6.1 for the supercells and the alignment of the band edges, and our DFT code for the host's permittivities, gap in HSE06 and competing phases, with our own scripts for the search, the relaxations and the size correction", "known_error": "As it's run here, against 33 measured levels of 4d and 5d metals on a site (21 in Si or Ge), this method was 0.18 eV off on average, or 14% of the gap (35% at worst), and mostly too high, where guessing mid-gap is 26% off. Any that it didn't find in the gap (5) count as at its edge. That passed our mark. The tests of the method as it's run here weren't blind: the calculation, and our rules for which values count, were refined after results on those cases had been seen, though nothing was fitted to them. Formation energies were checked only for 8 interstitial 3d metals in Si, and were 0.43 eV (16%) from measured ones on average, and mostly too low.", "formation_energies": "They are VASP's, all raised by 0.01 eV, which is our DFT code's difference from it on single points at a charge of +2, each with its own elements. That is because VASP's PAW files here are lighter."}, "values": {"host_band_gap_in_HSE06_eV": 2.11, "stable_charges": [2, 1, 0], "further_charges_may_be_stable": true, "transition_levels": [{"charges": "+2/+1", "above_valence_band_eV": 1.45, "below_conduction_band_eV": 0.66}, {"charges": "+1/0", "above_valence_band_eV": null, "below_conduction_band_eV": null}], "formation_energy_with_fermi_level_at_valence_band_top_eV": {"+4": -0.42, "+3": -0.71, "+2": -0.76, "+1": 0.69, "0": null}, "formation_energy_with_fermi_level_in_mid_gap_eV": 1.35, "growth_for_these_energies": {"favours_the_defect": "most", "chemical_potentials_from_elements_at_0_K_eV": {"Mo": 0.0, "Cd": -0.12}, "in_equilibrium_with": ["solid CdMo₃S₄ from our own calculations"]}, "unpaired_electrons": {"+2": 2, "+1": 3}, "capture_of_a_carrier": {"charge_before": 1, "captures": "hole", "zero_phonon_line_eV": 1.45, "relaxation_energy_eV": 0.52, "mean_phonon_energy_meV": 34, "huang_rhys_factor": 15.3, "classical_barrier_to_nonradiative_capture_eV": 0.42, "emission_peak_if_radiative_eV": 0.93, "emission_width_at_300_K_eV": 0.41}}, "bader_charges": {"method": "Bader's partition of r²SCAN's density in our DFT code, on VASP's structures and spins, in units of e. They are usually much smaller than formal charges.", "by_the_cell's_charge": {"+2": {"guest": 1.53, "atom_that_it_replaces": 0.94, "nearest_neighbours": [{"element": "S", "count": 4, "mean_charge": -0.87, "in_the_perfect_crystal": -0.94}]}, "+1": {"guest": 1.38, "atom_that_it_replaces": 0.94, "nearest_neighbours": [{"element": "S", "count": 4, "mean_charge": -0.93, "in_the_perfect_crystal": -0.94}]}}}, "second_code": {"method": "Our DFT code repeated the stable states in r²SCAN as single points on VASP's structures and spins, with its own PAW files and its own energies of the elements. It then searched each for a lower electronic state, with the spin free and the atoms held. The structures, the band edges, any change in a larger supercell and any hydrogen-like estimate are taken from the first calculation, so those aren't checked.", "levels_above_valence_band": {"(+2/+1)": {"VASP_eV": 1.45, "dft_eV": 1.45, "difference_as_percent_of_the_gap": 0.1}}, "formation_energy_from_the_elements_in_mid_gap": {"VASP_eV": 1.46, "dft_eV": 1.47, "difference_as_percent": 0.6}, "search_by_charge": {"+2": "It found no state more than 0.05 eV lower.", "+1": "It found no state more than 0.05 eV lower."}}}, "HSE06": {"method": {"name": "HSE06 supercell at one k-point, with the atoms relaxed from where r²SCAN left them after a search in PBEsol, and corrected for its size, with r²SCAN's changes of energy in a larger supercell of 128 atoms", "program": "Our DFT code, after the semilocal runs in VASP 6.6.1, with our own scripts for the search, the relaxations and the size correction", "known_error": "As it's run here, against 33 measured levels of 4d and 5d metals on a site (21 in Si or Ge), this method was 0.12 eV off on average, or 10% of the gap (32% at worst), and mostly too high, where guessing mid-gap is 26% off. Any that it didn't find in the gap (6) count as at its edge. That passed our mark. The tests of the method as it's run here weren't blind: the calculation, and our rules for which values count, were refined after results on those cases had been seen, though nothing was fitted to them."}, "values": {"host_band_gap_eV": 2.11, "stable_charges": [2, 1, 0], "transition_levels": [{"charges": "+2/+1", "above_valence_band_eV": 1.33, "below_conduction_band_eV": 0.78}, {"charges": "+1/0", "above_valence_band_eV": 1.96, "below_conduction_band_eV": 0.15}], "capture_of_a_carrier": {"charge_before": 1, "captures": "hole", "zero_phonon_line_eV": 1.33, "relaxation_energy_eV": 0.59, "mean_phonon_energy_meV": 33, "huang_rhys_factor": 17.5, "classical_barrier_to_nonradiative_capture_eV": 0.24, "emission_peak_if_radiative_eV": 0.74, "emission_width_at_300_K_eV": 0.44}}}, "DD-RSH-CAM": {"method": {"name": "DD-RSH-CAM supercell at one k-point, with the atoms relaxed from where r²SCAN left them after a search in PBEsol, and corrected for its size, with r²SCAN's changes of energy in a larger supercell of 128 atoms", "program": "Our DFT code, after the semilocal runs in VASP 6.6.1, with our own scripts for the search, the relaxations and the size correction", "known_error": "As it's run here, against 31 measured levels of 4d and 5d metals on a site (21 in Si or Ge), this method was 0.17 eV off on average, or 13% of the gap (32% at worst), and mostly too high, where guessing mid-gap is 25% off. Any that it didn't find in the gap (6) count as at its edge. That passed our mark. It gave no value for 2 more. The tests of the method as it's run here weren't blind: the calculation, and our rules for which values count, were refined after results on those cases had been seen, though nothing was fitted to them."}, "values": {"host_band_gap_eV": 2.68, "stable_charges": [2, 1, 0], "transition_levels": [{"charges": "+2/+1", "above_valence_band_eV": 1.54, "below_conduction_band_eV": 1.14}, {"charges": "+1/0", "above_valence_band_eV": 2.24, "below_conduction_band_eV": 0.44}], "capture_of_a_carrier": {"charge_before": 1, "captures": "hole", "zero_phonon_line_eV": 1.54, "relaxation_energy_eV": 0.66, "mean_phonon_energy_meV": 35, "huang_rhys_factor": 18.9, "classical_barrier_to_nonradiative_capture_eV": 0.3, "emission_peak_if_radiative_eV": 0.89, "emission_width_at_300_K_eV": 0.46}}}}, "agreement": "The functionals r²SCAN, HSE06 and DD-RSH-CAM agree that this defect can turn positive (a donor level), and that it is stable at a charge of +2, +1 and 0. A level counts here however deep it is, and needn't dope the crystal. Further charges may be stable in r²SCAN. Of the levels that can be compared, (+2/+1) differs most: r²SCAN, HSE06 and DD-RSH-CAM put it 69%, 63% and 57% of the way up their gaps, and differ by 12% of the gap. Levels that aren't settled in r²SCAN are left out of this comparison, and may differ more. These results aren't independent: the hybrids start from r²SCAN's structures and spins, or from each other's, and try no other charge, and r²SCAN takes HSE06's band edges.", "formation_energy_from_the_elements_in_mid_gap": {"about": "The guest comes from its element at 0 K, and any atom that it replaces returns to its own, so no compound limits their chemical potentials. The Fermi level is in the middle of HSE06's gap, and each method has its own lowest charge there. The elements have r²SCAN's structures and magnetic orders in each method, but for weak moments and moves worth under 0.05 eV, and any change that r²SCAN found in a larger supercell is added in each. Unless it's noted otherwise, the r²SCAN and rev-vdW-DF2 values are VASP's, shifted by our DFT code's difference from it on single points in r²SCAN. The HSE06 value comes from the same code and supercells as its levels, with no dispersion forces. The rev-vdW-DF2 value comes from single points in VASP on r²SCAN's structures and spins, at each charge within 0.5 eV of the lowest in r²SCAN. HSE06's and rev-vdW-DF2's formation energies haven't been checked against measurements. HSE06's value rests on elemental Mo, and a hybrid is poorly suited to a metal with partly filled d bands.", "r²SCAN": {"program": "VASP, shifted towards our DFT code", "charge": 2, "energy_eV": 1.47}, "HSE06": {"program": "our DFT code", "charge": 2, "energy_eV": 1.5, "by_charge_with_fermi_level_at_valence_band_top_eV": {"+2": -0.61, "+1": 0.72, "0": 2.68}}, "rev-vdW-DF2": {"program": "VASP, shifted towards our DFT code", "charge": 2, "energy_eV": 1.73}, "agreement": {"on_the_sign": "they agree", "spread_eV": 0.26, "spread_as_percent_of_the_mean_size": 17}}, "explaining_quantities": {"about": "These are for the first supercell, and the charges that came out stable, except those whose energy is only an estimate. Each functional relaxes from the last one's structure, and stops once it's predicted to gain under 8 meV more (16 in r²SCAN, after its first step), so distances may be a few hundredths of an Å off its own minimum, or still the last one's. One k-point can split bonds that should be equal, by as much as 6% for a soft centre in a narrow gap, and so a splitting of that size doesn't show a real distortion. A guest's move off its site may be false too. Orbitals are Kohn–Sham ones at the supercell's one k-point, which misses the band edges, and count from that functional's own valence-band top with no correction for the cell's charge, so they aren't transition levels. The nearest atoms needn't all be bonded.", "host_band_edges_on_r²SCAN's_structure_with_the_mean_potentials_aligned": {"r²SCAN": {"valence_band_top_eV": 0.0, "conduction_band_bottom_eV": 1.53}, "HSE06": {"valence_band_top_eV": -0.39, "conduction_band_bottom_eV": 1.72}}, "host_static_permittivity_in_r²SCAN_principal_values": [9.1, 9.1, 9.1], "r²SCAN": {"moments_and_shares": "within VASP's atomic spheres", "nearest_atoms_of_the_replaced_atom_Å": {"S": [2.54, 2.54, 2.55, 2.55]}, "by_charge": {"+2": {"nearest_atoms_Å": {"S": [2.33, 2.33, 2.34, 2.34]}, "guest_off_its_site_Å": 0.03, "largest_move_of_a_host_atom_Å": 0.23, "the_cell's_moment_μB": 2, "moment_on_the_guest_μB": 1.57, "highest_filled_orbital": {"eV": 0.15, "percent_on_the_guest": 58}, "lowest_empty_orbital": {"eV": 1.66, "percent_on_the_guest": 64}}, "+1": {"nearest_atoms_Å": {"S": [2.39, 2.39, 2.41, 2.42]}, "guest_off_its_site_Å": 0.08, "largest_move_of_a_host_atom_Å": 0.21, "the_cell's_moment_μB": 3, "moment_on_the_guest_μB": 2.3, "highest_filled_orbital": {"eV": 1.24, "percent_on_the_guest": 68}, "lowest_empty_orbital": {"eV": 1.98, "percent_on_the_guest": 70}}}}, "HSE06": {"moments_and_shares": "Hirshfeld's and Voronoi's, in our DFT code", "nearest_atoms_of_the_replaced_atom_Å": {"S": [2.54, 2.54, 2.55, 2.55]}, "by_charge": {"+2": {"nearest_atoms_Å": {"S": [2.31, 2.31, 2.31, 2.31]}, "guest_off_its_site_Å": 0.04, "largest_move_of_a_host_atom_Å": 0.26, "the_cell's_moment_μB": 2, "moment_on_the_guest_μB": 1.52, "highest_filled_orbital": {"eV": 0.05, "percent_on_the_guest": 36}, "lowest_empty_orbital": {"eV": 2.37, "percent_on_the_guest": 40}}, "+1": {"nearest_atoms_Å": {"S": [2.39, 2.39, 2.41, 2.42]}, "guest_off_its_site_Å": 0.08, "largest_move_of_a_host_atom_Å": 0.21, "the_cell's_moment_μB": 3, "moment_on_the_guest_μB": 2.36, "highest_filled_orbital": {"eV": 1.09, "percent_on_the_guest": 49}, "lowest_empty_orbital": {"eV": 2.67, "percent_on_the_guest": 50}}, "0": {"nearest_atoms_Å": {"S": [2.46, 2.46, 2.54, 2.54]}, "guest_off_its_site_Å": 0.03, "largest_move_of_a_host_atom_Å": 0.1, "the_cell's_moment_μB": 4, "moment_on_the_guest_μB": 3.2, "highest_filled_orbital": {"eV": 1.58, "percent_on_the_guest": 56}, "lowest_empty_orbital": {"eV": 3.03, "percent_on_the_guest": 2}}}}, "DD-RSH-CAM": {"moments_and_shares": "Hirshfeld's and Voronoi's, in our DFT code", "nearest_atoms_of_the_replaced_atom_Å": {"S": [2.54, 2.54, 2.55, 2.55]}, "by_charge": {"+2": {"nearest_atoms_Å": {"S": [2.3, 2.3, 2.31, 2.31]}, "guest_off_its_site_Å": 0.04, "largest_move_of_a_host_atom_Å": 0.27, "the_cell's_moment_μB": 2, "moment_on_the_guest_μB": 1.58, "highest_filled_orbital": {"eV": -0.13, "percent_on_the_guest": 19}, "lowest_empty_orbital": {"eV": 2.99, "percent_on_the_guest": 38}}, "+1": {"nearest_atoms_Å": {"S": [2.39, 2.39, 2.42, 2.43]}, "guest_off_its_site_Å": 0.09, "largest_move_of_a_host_atom_Å": 0.22, "the_cell's_moment_μB": 3, "moment_on_the_guest_μB": 2.44, "highest_filled_orbital": {"eV": 0.88, "percent_on_the_guest": 45}, "lowest_empty_orbital": {"eV": 3.32, "percent_on_the_guest": 48}}, "0": {"nearest_atoms_Å": {"S": [2.47, 2.47, 2.56, 2.56]}, "guest_off_its_site_Å": 0.04, "largest_move_of_a_host_atom_Å": 0.09, "the_cell's_moment_μB": 4, "moment_on_the_guest_μB": 3.29, "highest_filled_orbital": {"eV": 1.44, "percent_on_the_guest": 54}, "lowest_empty_orbital": {"eV": 3.65, "percent_on_the_guest": 2}}}}}, "structure": {"host": {"relaxed_in": "r²SCAN", "relaxed_by": "our DFT code", "cell": {"a": 5.878}, "sites": [["Cd", "4a", 0, 0, 0], ["S", "4c", 0.25, 0.25, 0.25]], "starting_structure": "a measured one from the Crystallography Open Database"}, "defect_in_r²SCAN": {"supercell_vectors_Å": [[-8.816, 0.0, 8.816], [0.0, 8.816, 8.816], [-8.816, 8.816, 0.0]], "the_16_nearest_atoms_from_the_guest_by_charge_Å": {"+2": [["S", -1.34, 1.36, -1.33], ["S", 1.34, 1.36, 1.33], ["S", -1.36, -1.34, 1.35], ["S", 1.36, -1.33, -1.36], ["Cd", 2.98, -2.95, 0.05], ["Cd", -2.98, -2.95, -0.05], ["Cd", -0.05, -2.95, -2.98], ["Cd", 0.05, -2.95, 2.98], ["Cd", 2.97, -0.02, 2.97], ["Cd", -2.97, 0.08, 2.97], ["Cd", 2.97, 0.08, -2.98], ["Cd", -2.98, -0.03, -2.98], ["Cd", 0.05, 3.0, -2.97], ["Cd", 2.97, 3.0, -0.06], ["Cd", -0.06, 3.0, 2.97], ["Cd", -2.98, 3.01, 0.06]], "+1": [["S", 1.36, -1.43, -1.35], ["S", -1.34, -1.44, 1.36], ["S", 1.46, 1.23, 1.47], ["S", -1.46, 1.25, -1.47], ["Cd", 2.95, 2.85, 0.0], ["Cd", -2.96, 2.86, 0.0], ["Cd", 0.0, 2.86, 2.96], ["Cd", 0.01, 2.86, -2.97], ["Cd", -2.94, -0.05, 2.95], ["Cd", 2.95, -0.05, -2.95], ["Cd", -2.94, -3.01, -0.02], ["Cd", -0.03, -3.01, -2.94], ["Cd", 2.95, -3.01, 0.03], ["Cd", 0.03, -3.01, 2.95], ["Cd", -3.0, -0.12, -3.0], ["Cd", 3.0, -0.13, 3.0]]}}}, "notes": {"on all the methods": ["Charges from +4 to −2 were calculated, in a supercell of 54 atoms whose images lie 12.5 Å apart. There, at one mean-value k-point, away from Γ, VASP relaxed 49 defect structures with PBEsol, and then, with r²SCAN, the best at each charge that the defect held. A relaxation stops, often at its first step in the second functional, once it is predicted to gain under 4 meV more in the first or 8 meV in the second (16 after its first step), and that gain is counted. One that runs out of steps may have up to 50 meV left. The size correction (after Kumagai and Oba) uses a static permittivity of 9.1. Of the structures in PBEsol, 20 began from random distortions, at charges of +4, +3, +2, +1 and 0. Where PBEsol left other forms near the best there, the lowest few were relaxed in r²SCAN too. That stage found no clearly lower state that is counted.", "Only the nearest neighbours are listed, so longer bonds may be left out.", "Every value leaves out spin–orbit coupling, which in r²SCAN narrows the host's gap by 0.02 eV (1%).", "The host was relaxed with its symmetry kept. On a coarser k-mesh that both codes took, VASP's gap with the supercell's PAW files differs from our DFT code's in HSE06 by −0.006 eV (−0.3%), and in DD-RSH-CAM by +0.008 eV (+0.3%).", "DD-RSH-CAM's share of exact exchange comes from the electronic permittivity in r²SCAN, and wasn't made self-consistent. Fitted to the screening in the random-phase approximation on r²SCAN's bands, its inverse range is 1.23 Å⁻¹.", "The search can still miss a lower structure. In 91 settled defects of a random sample, twelve further random starting structures at each charge that they held lowered the least energy at some Fermi level by over 0.1 eV in 11, in r²SCAN's first supercell. The median of those falls was 0.4 eV (17% of the gap), and the largest 1.9 eV. Counting unstable charges too, 27 of 424 states fell by over 0.1 eV. This record's values include no such further random structures.", "To scale any error here, 0.1 eV is 4.7% of this crystal's gap in HSE06. The tests and other runs of ours that the methods' notes cite mostly used earlier builds of the programs."], "on r²SCAN": ["Aligned by the mean electrostatic potential, HSE06's valence-band top lies 0.39 eV below r²SCAN's, and its conduction-band bottom 0.19 eV above r²SCAN's, whose gap is 1.53 eV with the supercell's settings. Unless it is said below, a deep level stays put while those edges move, so its depth changes by that edge's shift.", "With r²SCAN, VASP also relaxed the states that are stable or nearly so in a larger supercell, of 128 atoms whose images lie 16.6 Å apart, and corrected them likewise. That changed their energies by −0.02 eV at +3, −0.02 eV at +2 and +0.04 eV at +1. The results include those changes, while the structures and the relaxation that follows a capture are the first cell's. Any other charge takes the change of the nearest one that was repeated. Counting from the valence-band top, the first cell alone gave (+2/+1) at 1.39 eV; (+1/0) not settled.", "The level (+1/0) isn't given: a further electron may well be held like the one before it, but this method can't show how deeply. It isn't known whether the defect can turn negative.", "At a charge of +2, with two unpaired electrons and 91% of the atoms' spin on one Mo, it has 4 S at 2.33 Å, where Cd had 4 S at 2.55 Å. At a charge of +1, with three unpaired electrons and 90% of the atoms' spin on one Mo, it has 4 S at 2.39 to 2.42 Å, where Cd had 4 S at 2.55 Å.", "At a charge of +1 the defect can capture a hole from the valence-band top, which frees 1.45 eV. The atoms then move, by 3.0 amu^½ Å in mass-weighted distance, and give 0.52 eV to phonons, so the emission peaks at 0.93 eV. Of that relaxation, 0.15 eV is the correction for the cell's size, mostly for the ions' polarisation beyond it. The motion and its forces are only those within the cell. By the forces that set off that motion, the phonons' mean energy is 34 meV, and so the Huang–Rhys factor is 15. That makes the band 0.31 eV wide at half its height in the cold, and 0.41 eV at 300 K. The two states' parabolas cross 0.42 eV up, which is the classical barrier to capture without light. Any error in HSE06's gap passes into these energies. Stiff modes rule the phonons' mean energy, so the Huang–Rhys factor is a lower bound. This isn't the light of a transition within Mo's own d or f shells, which wasn't calculated. In our tests of an earlier version of this method in GaN, emission peaks were 0.15 to 0.9 eV too low, or 4 to 26% of its gap.", "Where Mo has a partly filled d or f shell, its levels are less sure, since r²SCAN misplaces such a shell.", "These further numbers aren't settled. By r²SCAN's own states, at +4, +3, +2, +1, 0, −1 and −2, (+1/0) lies 0.29 eV inside the conduction band.", "These numbers aren't settled, and are only for information. With the Fermi level at the valence-band top, the formation energy came out at 2.77 eV or less at a charge of 0. A bound isn't a run's energy, but that of the next charge with a weakly bound carrier added.", "With the Fermi level less than 0.38 eV above the valence-band top its energy is below zero, so it would form until it had pushed the Fermi level back.", "The size correction reaches 3.0 eV in the first supercell, so the energy at a charge of +4 and +3 is less sure.", "The chemical potentials rest on energies at 0 K in r²SCAN, by our DFT code, of the elements, the host and any competing phases, each relaxed within its symmetry and searched for lower magnetic states in small cells. Those phases were picked from lists of known and predicted crystals by earlier calculations and learned potentials' estimates, so one may have been missed. Unmeasured cells that seem to be only the host with a little of the guest weren't counted.", "The formation energy depends only on the difference between the two chemical potentials, and other pairs may give the same.", "The potentials depend on a compound of which our lists have no measured structure. If it isn't really so stable, the defect would usually cost less."], "on HSE06": ["Our DFT code then relaxed the perfect cell and seven of the defect's structures in HSE06, on the same lattice. The perfect cell's atoms hardly moved. The valence-band top is the perfect cell's highest level, moved by HSE06's step from its k-point to the true top, and the gap of 2.1 eV is HSE06's by our DFT code.", "At each structure's end our DFT code searched for a lower electronic state, with the net spin free. The atoms were held in that search, so it can miss a state that is lower only once they have moved. At a charge of 0 the state that counts is that search's, with four unpaired electrons, and lies 0.41 eV below the state with no net spin from which the search began, which is part of its gain on relaxing.", "With r²SCAN, VASP also relaxed the states that are stable or nearly so in a larger supercell, of 128 atoms whose images lie 16.6 Å apart, and corrected them likewise. That changed their energies by −0.02 eV at +3, −0.02 eV at +2 and +0.04 eV at +1. HSE06 wasn't run in that cell, and its energies at those charges are given the same changes. Any other charge takes the change of the nearest one that was repeated.", "As the Fermi level rises through the gap, the defect's charge goes from +2 to +1, then 0. (+2/+1) lies 1.33 eV above the valence-band top and 0.78 eV below the conduction-band bottom. (+1/0) lies 1.96 eV above the valence-band top and 0.15 eV below the conduction-band bottom. No negative state was found to be stable in the gap.", "Counting from the valence-band top, the study from r²SCAN's energies, in the same gap, has (+2/+1) at 1.45 eV; (+1/0) not settled.", "At a charge of +2, with two unpaired electrons and 76% of the atoms' spin on one Mo, it has 4 S at 2.31 Å, where Cd had 4 S at 2.55 Å. At a charge of +1, with three unpaired electrons and 78% of the atoms' spin on one Mo, it has 4 S at 2.39 to 2.42 Å, where Cd had 4 S at 2.55 Å. At a charge of 0, with four unpaired electrons and 80% of the atoms' spin on one Mo, it has 4 S at 2.46 to 2.54 Å, where Cd had 4 S at 2.55 Å.", "The defect's own relaxation in HSE06 gained 0.03 eV at +4, 0.02 eV at +3, 0.01 eV at +2, 0.00 eV at +1 and 0.42 eV at 0.", "At a charge of +1 the defect can capture a hole from the valence-band top, which frees 1.33 eV. The atoms then move, by 3.4 amu^½ Å in mass-weighted distance, and give 0.59 eV to phonons, so the emission peaks at 0.74 eV. Of that relaxation, 0.16 eV is the correction for the cell's size, mostly for the ions' polarisation beyond it. The motion and its forces are only those within the cell. By the forces that set off that motion, the phonons' mean energy is 33 meV, and so the Huang–Rhys factor is 18. That makes the band 0.33 eV wide at half its height in the cold, and 0.44 eV at 300 K. The two states' parabolas cross 0.24 eV up, which is the classical barrier to capture without light. Any error in HSE06's gap passes into these energies. Stiff modes rule the phonons' mean energy, so the Huang–Rhys factor is a lower bound. This isn't the light of a transition within Mo's own d or f shells, which wasn't calculated. This hybrid's light, as it's calculated here, wasn't checked against measurement.", "Where Mo has a partly filled d or f shell, its levels are less sure, since its starting structures and spins come from semilocal functionals, and a hybrid too can misplace such a shell."], "on DD-RSH-CAM": ["Our DFT code then relaxed the perfect cell and seven of the defect's structures in DD-RSH-CAM, on the same lattice. The perfect cell's atoms hardly moved. The valence-band top is the perfect cell's highest level, moved by DD-RSH-CAM's step from its k-point to the true top, and the gap of 2.7 eV is DD-RSH-CAM's by our DFT code. DD-RSH-CAM's share of exact exchange falls from 100% at short range to 18% at long range, which is the inverse of the crystal's electronic permittivity, and is half way between at 0.4 Å.", "At each structure's end our DFT code searched for a lower electronic state, with the net spin free. The atoms were held in that search, so it can miss a state that is lower only once they have moved. At a charge of 0 the state that counts is that search's, with four unpaired electrons, and lies 0.65 eV below the state with no net spin from which the search began, which is part of its gain on relaxing.", "With r²SCAN, VASP also relaxed the states that are stable or nearly so in a larger supercell, of 128 atoms whose images lie 16.6 Å apart, and corrected them likewise. That changed their energies by −0.02 eV at +3, −0.02 eV at +2 and +0.04 eV at +1. DD-RSH-CAM wasn't run in that cell, and its energies at those charges are given the same changes. Any other charge takes the change of the nearest one that was repeated.", "As the Fermi level rises through the gap, the defect's charge goes from +2 to +1, then 0. (+2/+1) lies 1.54 eV above the valence-band top and 1.14 eV below the conduction-band bottom. (+1/0) lies 2.24 eV above the valence-band top and 0.44 eV below the conduction-band bottom. No negative state was found to be stable in the gap.", "Counting from the valence-band top, the study from r²SCAN's energies, in HSE06's gap of 2.1 eV, has (+2/+1) at 1.45 eV; (+1/0) not settled. That puts (+2/+1) 0.66 eV below HSE06's conduction-band bottom.", "At a charge of +2, with two unpaired electrons and 79% of the atoms' spin on one Mo, it has 4 S at 2.30 Å, where Cd had 4 S at 2.55 Å. At a charge of +1, with three unpaired electrons and 81% of the atoms' spin on one Mo, it has 4 S at 2.39 to 2.43 Å, where Cd had 4 S at 2.55 Å. At a charge of 0, with four unpaired electrons and 82% of the atoms' spin on one Mo, it has 4 S at 2.47 to 2.56 Å, where Cd had 4 S at 2.55 Å.", "The defect's own relaxation in DD-RSH-CAM gained 0.05 eV at +4, 0.03 eV at +3, 0.01 eV at +2, 0.01 eV at +1 and 0.68 eV at 0.", "At a charge of +1 the defect can capture a hole from the valence-band top, which frees 1.54 eV. The atoms then move, by 3.5 amu^½ Å in mass-weighted distance, and give 0.66 eV to phonons, so the emission peaks at 0.89 eV. Of that relaxation, 0.17 eV is the correction for the cell's size, mostly for the ions' polarisation beyond it. The motion and its forces are only those within the cell. By the forces that set off that motion, the phonons' mean energy is 35 meV, and so the Huang–Rhys factor is 19. That makes the band 0.36 eV wide at half its height in the cold, and 0.46 eV at 300 K. The two states' parabolas cross 0.30 eV up, which is the classical barrier to capture without light. Any error in DD-RSH-CAM's gap passes into these energies. Stiff modes rule the phonons' mean energy, so the Huang–Rhys factor is a lower bound. This isn't the light of a transition within Mo's own d or f shells, which wasn't calculated. This hybrid's light, as it's calculated here, wasn't checked against measurement.", "Where Mo has a partly filled d or f shell, its levels are less sure, since its starting structures and spins come from semilocal functionals, and a hybrid too can misplace such a shell."]}, "run_times": ["HSE06 single point, with a search for lower states, in our DFT code, 2 runs (54 atoms): 143 to 344 s each on 8 vCPUs (AMD EPYC, Intel Xeon).", "HSE06 relaxation, with a search for lower states, in our DFT code, 8 runs (54 atoms): 67 to 3,916 s each on 8 vCPUs (AMD EPYC, Intel Xeon).", "HSE06 band edges of the host in our DFT code (2 atoms): 5 s on 16 vCPUs (AMD EPYC).", "DD-RSH-CAM single point, with a search for lower states, in our DFT code, 2 runs (54 atoms): 201 to 388 s each on 8 vCPUs (AMD EPYC).", "DD-RSH-CAM relaxation, with a search for lower states, in our DFT code, 8 runs (54 atoms): 152 to 5,464 s each on 8 vCPUs (AMD EPYC, Intel Xeon).", "DD-RSH-CAM band edges of the host in our DFT code (2 atoms): 7 s on 16 vCPUs (AMD EPYC).", "HSE06 single point of a reference in our DFT code, 2 runs (1 to 2 atoms): 11 to 17 s each on 8 vCPUs (AMD EPYC).", "r²SCAN single point, with a search for lower states, in our DFT code, 3 runs (54 atoms): 94 to 283 s each on 8 vCPUs (Intel Xeon).", "r²SCAN single point of a reference in our DFT code, 2 runs (1 to 2 atoms): 4 to 8 s each on 8 vCPUs (AMD EPYC, Intel Xeon)."]}